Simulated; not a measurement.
{"material": "rock-salt MgO with 4 Be for Mg in 16 formula units, in the lowest arrangement found, stress-free", "wanted": "its permittivity, soft modes and gap, as a capacitor's dielectric", "series": ["rock-salt MgO with n times 1 Be for Mg, in the lowest arrangement found, stress-free: the share changes"], "method": "Plane-wave PAW DFT in VASP 6.6.1 (a patched build, r10), at 0 K and without spin, in a neutral periodic cell, Mg₁₂Be₄O₁₆. It has a cutoff of 600 eV, mostly the GW potentials, a correction for Pulay stress, and 16 k-points, moved a quarter of a step off Γ. The learned potential PET-MAD relaxed all 12 distinct arrangements of the added and missing atoms. It then searched for distortions from 247 shaken starts, and PBEsol relaxed its lowest 4 minima and went on from the lowest. As each Be can leave its site in many ways, the stress-free cell at first had three searches, of which a later one replaced the first only if PBEsol put it 3 meV per formula unit lower. Each functional relaxed the atoms and the lattice itself, and went on downhill wherever a vibration at Γ was unstable, alone or with a strain, whose stiffness was taken from the learned potential. So only distortions with this cell's period were tried. PBEsol then relaxed the cell again from the lowest minimum of at least eight more searches, each four times as long as the first and from another seed. None ended in another form of this phase that was clearly lower. Lower forms may remain. Force constants are by central differences: along all 93 directions in PBEsol, and along the soft and polar ones (7 in r²SCAN+rVV10 and 8 in the LDA) in the others, with PBEsol's between the rest. Optical permittivities and Born charges are by perturbation theory, which VASP doesn't have for meta-GGAs. So each permittivity that is labelled r²SCAN+rVV10 has that functional's structure and forces, but PBEsol's optical part and Born charges on that structure. For fields of 1 MV/cm, the atoms are relaxed at fixed strain under the field's forces on their zero-field Born charges, with the symmetry that the field leaves. Gaps are on a finer mesh through Γ. A hybrid's is for the r²SCAN+rVV10 structure, as PBEsol's gap there plus the hybrid's change from it on a coarse mesh. The dielectric-dependent hybrid is PBE0 with its share of exact exchange set to 1 over PBEsol's mean optical permittivity there.", "definitions": "Permittivities are relative and at fixed strain, for one domain with classical ions at 0 K, and have no part from moving walls, hopping defects or carriers. a, b and c are the conventional axes of the ideal rock-salt structure, as this cell deforms them. Where it shears them, values along a, b and c are along the three perpendicular directions that lie nearest to them. A mean is a third of the trace. A numerical range is for every force constant being 0.1 eV/Å² stiffer or softer, and a permittivity is given as over a value where a direction that carries a dipole is too flat to resolve. The permittivity between two fields is the change in electric displacement over the change in field, each applied to the relaxed cell. An axis's soft mode is the lowest transverse vibration that gives at least a tenth of the ions' permittivity along it, or else the one that gives most. Where several give about a tenth, a slight change in the forces can change which that is. A negative frequency is an imaginary one. A polar distortion is one that allows a polarisation which the ions on their ideal sites wouldn't, and may be only a dopant's off-centring. Shifts are from the nearest ideal sites, less the anions' mean shift. Their polarisation has no part from the electrons, and includes that of the atoms that move around a dopant or vacancy, which isn't ferroelectricity. Space groups hold within 0.012 Å, and coordinations are Hoppe's effective ones. A cell's framework is the bonds of the cations on Mg's sites, up to 1.3 times each one's mean length. The cell counts as its phase while it keeps most of the ideal framework's bonds, gains few others, and keeps roughly its shape, so it may be tilted, distorted, or rebuilt around a dopant.", "known_errors": ["Against measurements, where the first method is judged by marks that were set beforehand. In these checks alone, a cell with any polar distortion counts as having a 1/ε of 0, since none of the measured crystals is ferroelectric.", "1/ε of rock-salt oxides at room temperature, in r²SCAN+rVV10, PBEsol and the LDA: 4 values are off by a mean 20%, 32% and 29%, or with signs −18%, −32% and −27% (mark 20%). That passes.", "1/ε between undoped oxides or their axes, in r²SCAN+rVV10, PBEsol and the LDA: 20 changes are off by 23%, 24% and 26% of their mean size (mark 50%); the sign is right in 20, 20 and 20 of 20 (mark 80%). That passes. Scored again afterwards, with each polar cell's own permittivity: 20 changes are off by 24%, 26% and 26% of their mean size; the sign is right in 20, 19 and 20 of 20.", "1/ε with doping or alloying, in rutile, perovskites and MgO, where Al in rutile has only a sign, in r²SCAN+rVV10, PBEsol and the LDA: 7 changes are off by 132%, 122% and 136% of their mean size (mark 50%); the sign is right in 8, 5 and 7 of 10 (mark 80%). That misses. Scored again afterwards, with each polar cell's own permittivity: 7 changes are off by 62%, 72% and 63% of their mean size; the sign is right in 8, 6 and 7 of 10.", "The permittivity in a field has no check against measurements for such oxides.", "Undoped oxides' soft modes at room temperature, in r²SCAN+rVV10, PBEsol and the LDA: 11 values are off by a mean 17%, 27% and 15%, or with signs −14%, −27% and −9% (mark 15%). That misses.", "Undoped oxides' lattice constants at room temperature, in r²SCAN+rVV10, PBEsol and the LDA: 12 values are off by a mean 0.2%, 0.3% and 1.2%, or with signs −0.2%, −0.3% and −1.2% (mark 0.5%). That passes.", "Undoped oxides' optical permittivity, which for the first method is PBEsol's on its structure, in r²SCAN+rVV10, PBEsol and the LDA: 7 values are off by a mean 15%, 16% and 15%, or with signs 15%, 16% and 15% (mark 10%). That misses.", "Undoped oxides' gaps, mostly optical ones, in HSE06, the dielectric-dependent hybrid, r²SCAN+rVV10, PBEsol and the LDA: 18 values are off by a mean 8%, 6%, 29%, 42% and 40%, or with signs −2.6%, 3.0%, −29%, −42% and −40% (mark 10%); 11 changes are off by 38%, 20%, 38%, 48% and 43% of their mean size (mark 50%); the sign is right in 10, 11, 10, 9 and 10 of 11 (mark 80%). That passes.", "Measured films of about Mg₁₃Be₃O₁₆ have a permittivity of 18 (Lee and others), nearly twice MgO's, which this method misses: r²SCAN+rVV10 gives about 9.6, against MgO's 9.5.", "A finer k-mesh moved a soft mode's force constant by up to 0.1 eV/Å² in rutile, anatase and SrTiO₃, which is about 3% of a permittivity of 100, and 30% of one of 1,000. Equivalent axes can differ by as much. Four cases were repeated whole on finer meshes, which moved their gaps by under 1%.", "In the first 63 repeats in Quantum ESPRESSO, with other potentials, PBEsol's 1/ε differed by a median 3%. Soft crystals differed more: KTaO₃'s permittivity was about 330 here and 2,500 there, and BaO's 109 and 75.", "A doped cell is one arrangement, and not an average over them. So the arrangement, and the cell's shape, can decide the sign of a change, and of a trend with the share.", "The learned potential slightly favours polar forms. Of the first 135 cells that were searched again from another seed, two ended lower, by 1 and 4 meV per formula unit. "], "static_permittivity_along_a_b_c": {"r²SCAN+rVV10": [8.63, 8.51, 8.51], "PBEsol": [9.1, 8.96, 8.96], "LDA": [8.62, 8.5, 8.5]}, "mean_static_permittivity": {"r²SCAN+rVV10": 8.55, "PBEsol": 9.01, "LDA": 8.54}, "principal_static_permittivities": {"r²SCAN+rVV10": [8.08, 8.63, 8.93], "PBEsol": [8.49, 9.1, 9.44], "LDA": [8.04, 8.62, 8.96]}, "optical_permittivity_along_a_b_c": {"PBEsol on the r²SCAN+rVV10 structure": [3.13, 3.12, 3.12], "PBEsol": [3.14, 3.14, 3.14], "LDA": [3.1, 3.09, 3.09]}, "along a (the most polarisable axis in PBEsol)": {"static_permittivity's_numerical_range": {"r²SCAN+rVV10": [8.59, 8.68], "PBEsol": [9.04, 9.15], "LDA": [8.58, 8.67]}, "permittivity_between_fields_of_±1_MV_per_cm": {"r²SCAN+rVV10": 8.63, "PBEsol": 9.08, "LDA": 8.63}, "polarisation_gained_in_each_field_uC_per_cm2": {"r²SCAN+rVV10": [0.68, 0.68], "PBEsol": [0.72, 0.72], "LDA": [0.68, 0.68]}, "energy_stored_in_each_field_J_per_cm3": {"r²SCAN+rVV10": [0.34, 0.34], "PBEsol": [0.36, 0.36], "LDA": [0.34, 0.34]}}, "soft_mode_along_a_b_c_per_cm": {"r²SCAN+rVV10": [335, 355, 355], "PBEsol": [319, 340, 340], "LDA": [330, 418, 418]}, "its_share_of_the_ions'_permittivity": {"r²SCAN+rVV10": [0.16, 0.1, 0.1], "PBEsol": [0.16, 0.11, 0.11], "LDA": [0.14, 0.35, 0.35]}, "the_cell's_lowest_and_highest_optical_vibration_per_cm": {"PBEsol": [182, 906]}, "gap_eV": {"r²SCAN+rVV10": 5.62, "PBEsol": 4.63, "LDA": 4.92, "HSE06": 6.61, "dielectric-dependent hybrid": 8.06}, "dielectric-dependent_hybrid's_share_of_exact_exchange": 0.32, "space_group": {"r²SCAN+rVV10": "Pmn2_1, with a polar distortion", "PBEsol": "Pmn2_1, with a polar distortion", "LDA": "Pmn2_1, with a polar distortion"}, "a_b_c_A": {"r²SCAN+rVV10": [4.168, 4.167, 4.167], "PBEsol": [4.189, 4.188, 4.188], "LDA": [4.138, 4.138, 4.138]}, "angles_deg": {"r²SCAN+rVV10": [90.6, 90.0, 90.0], "PBEsol": [90.6, 90.0, 90.0], "LDA": [90.5, 90.0, 90.0]}, "volume_per_formula_unit_A3": {"r²SCAN+rVV10": 18.1, "PBEsol": 18.37, "LDA": 17.71}, "mean_polar_shift_of_Mg_along_a_b_c_A": {"r²SCAN+rVV10": [0.0, 0.081, -0.081], "PBEsol": [0.0, 0.082, -0.082], "LDA": [0.0, 0.079, -0.079]}, "polarisation_of_the_ions'_shifts_by_formal_charges_uC_per_cm2": {"r²SCAN+rVV10": 42.3, "PBEsol": 41.8, "LDA": 41.7}, "what_explains_them_in_r²SCAN+rVV10": {"by_element": {"Be": {"mean_bond_A": 1.572, "shortest_bond_A": 1.572, "coordination": 3.0, "largest_shift_A": 0.72, "mean_PBEsol_born_charge_along_a_b_c_e": [1.77, 1.76, 1.76]}, "Mg": {"mean_bond_A": 2.09, "shortest_bond_A": 2.049, "coordination": 5.9, "largest_shift_A": 0.13, "mean_PBEsol_born_charge_along_a_b_c_e": [1.97, 1.97, 1.97]}, "O": {"largest_shift_A": 0.24, "mean_PBEsol_born_charge_along_a_b_c_e": [-1.92, -1.92, -1.92]}}, "framework's_bonds": {"ideal": 96, "lost": 12, "new": 0}, "valence_edge": {"over_the_mean_potential_at_the_oxygen_cores_eV": 121.26, "elements'_shares": {"O": 0.96}}, "conduction_edge": {"over_the_mean_potential_at_the_oxygen_cores_eV": 126.88, "elements'_shares": {"O": 0.48, "Be": 0.26, "Mg": 0.25}}}, "changes": {"from": "rock-salt MgO, stress-free", "1000 over the mean static permittivity": {"r²SCAN+rVV10": 11.3, "PBEsol": 11.9, "LDA": 10.8, "methods_agree_on_the_sign": "yes"}, "the permittivity between fields of ±1 MV/cm along the most polarisable axis": {"r²SCAN+rVV10": -0.84, "PBEsol": -1.02, "LDA": -0.77, "methods_agree_on_the_sign": "yes"}, "the gap, in eV": {"r²SCAN+rVV10": -0.13, "PBEsol": -0.02, "LDA": -0.12, "HSE06": -0.05, "dielectric-dependent hybrid": -0.05, "methods_agree_on_the_sign": "too close to tell"}}, "r²SCAN+rVV10_structure": {"cell_A": [[4.168, 4.145, 4.145], [4.168, 4.19, -4.19], [-4.168, 4.19, -4.19]], "fractional_positions": {"Be": "0.2500 0.0871 0.7461; 0.2500 0.5871 0.2461; 0.7500 0.9961 0.3371; 0.7500 0.4961 0.8371", "Mg": "0.0037 0.2398 0.2578; 0.9963 0.0078 0.9898; 0.2500 0.2491 0.0031; 0.0037 0.7398 0.7578; 0.9963 0.5078 0.4898; 0.5037 0.2541 0.7435; 0.2500 0.7491 0.5031; 0.4963 0.9935 0.5041; 0.7500 0.2531 0.4991; 0.5037 0.7541 0.2435; 0.4963 0.4935 0.0041; 0.7500 0.7531 0.9991", "O": "0.9739 0.9936 0.4728; 0.0261 0.2228 0.7436; 0.9739 0.4936 0.9728; 0.4739 0.9989 0.9675; 0.2500 0.9966 0.2491; 0.4739 0.4989 0.4675; 0.0261 0.7228 0.2436; 0.2500 0.4966 0.7491; 0.2500 0.2178 0.5233; 0.5261 0.2175 0.2489; 0.7500 0.9991 0.7466; 0.5261 0.7175 0.7489; 0.2500 0.7178 0.0233; 0.7500 0.4991 0.2466; 0.7500 0.2733 0.9678; 0.7500 0.7733 0.4678"}}, "run_times": ["a search with the learned potential PET-MAD, 5 runs (8 to 32 atoms): 26 to 202 s each on 16 vCPUs (AMD EPYC, Intel Xeon).", "a search with the learned potential PET-MAD, 18 runs (32 atoms): 166 to 290 s each on 32 vCPUs (AMD EPYC, Intel Xeon).", "PBEsol relaxation in VASP, 13 runs (32 atoms): 42 to 83 s each on 32 vCPUs (AMD EPYC, Intel Xeon).", "PBEsol forces on displaced atoms in VASP, 3 runs (32 atoms): 222 to 371 s each on 32 vCPUs (AMD EPYC, Intel Xeon).", "r²SCAN+rVV10 relaxation in VASP, 2 runs (32 atoms): 168 to 482 s each on 32 vCPUs (AMD EPYC).", "PBEsol permittivity and Born charges by perturbation theory in VASP, 2 runs (32 atoms): 325 to 420 s each on 32 vCPUs (Intel Xeon).", "r²SCAN+rVV10 forces on displaced atoms in VASP, 4 runs (32 atoms): 204 to 598 s each on 32 vCPUs (AMD EPYC).", "r²SCAN+rVV10 relaxation under constant forces in VASP (32 atoms): 672 s on 32 vCPUs (AMD EPYC).", "PBEsol relaxation under constant forces in VASP (32 atoms): 103 s on 32 vCPUs (AMD EPYC).", "LDA relaxation in VASP, 2 runs (32 atoms): 39 to 152 s each on 32 vCPUs (AMD EPYC).", "LDA forces on displaced atoms in VASP, 3 runs (32 atoms): 95 to 336 s each on 32 vCPUs (AMD EPYC).", "LDA permittivity and Born charges by perturbation theory in VASP (32 atoms): 344 s on 32 vCPUs (AMD EPYC).", "LDA relaxation under constant forces in VASP (32 atoms): 59 s on 32 vCPUs (AMD EPYC).", "r²SCAN+rVV10 levels on a fine mesh in VASP (32 atoms): 167 s on 32 vCPUs (Intel Xeon).", "PBEsol levels on a fine mesh in VASP, 3 runs (32 atoms): 64 to 109 s each on 32 vCPUs (AMD EPYC).", "LDA levels on a fine mesh in VASP (32 atoms): 57 s on 32 vCPUs (Intel Xeon).", "HSE06 single point in VASP, 4 runs (8 to 32 atoms): 30 to 498 s each on 32 vCPUs (AMD EPYC, Intel Xeon).", "dielectric-dependent hybrid single point in VASP (32 atoms): 452 s on 32 vCPUs (Intel Xeon).", "PBEsol relaxation in VASP, 4 runs (8 to 16 atoms): 9 to 29 s each on 16 vCPUs (AMD EPYC, Intel Xeon).", "PBEsol forces on displaced atoms in VASP (16 atoms): 86 s on 16 vCPUs (AMD EPYC).", "r²SCAN+rVV10 relaxation in VASP, 2 runs (8 to 16 atoms): 57 to 439 s each on 16 vCPUs (AMD EPYC, Intel Xeon).", "PBEsol permittivity and Born charges by perturbation theory in VASP (16 atoms): 111 s on 16 vCPUs (Intel Xeon).", "r²SCAN+rVV10 forces on displaced atoms in VASP (16 atoms): 383 s on 16 vCPUs (AMD EPYC).", "LDA relaxation in VASP, 2 runs (8 to 16 atoms): 5 to 36 s each on 16 vCPUs (Intel Xeon).", "LDA forces on displaced atoms in VASP (16 atoms): 42 s on 16 vCPUs (AMD EPYC).", "PBEsol levels on a fine mesh in VASP, 2 runs (8 to 16 atoms): 25 to 38 s each on 16 vCPUs (AMD EPYC, Intel Xeon)."]}